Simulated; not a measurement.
{"formula": "BaIr2In3", "space_group": "Cmcm", "property": "optical response and colour of a metal", "method": {"name": "r²SCAN", "program": "dft", "known_error": "In our tests on 21 metals, its reflectance near 633 nm missed the measured one by 4 percentage points in the median, but by 19 to 28 in copper, TiN and AuAl₂, and in an earlier test by 38 in VN."}, "notes": ["The spectrum is that of independent particles, without local fields or spin–orbit coupling. The free electrons' damping isn't calculated, but taken as 0.1 eV. The transitions between bands are smeared by 0.1 eV, and their lifetimes, which would smooth peaks and dips, are left out.", "A reflectance is a flat surface's at normal incidence, and the colour is that of its mirror reflection in daylight. They and ε are means over polarisations. The film is free-standing and has that mean ε, and the sunlight is AM1.5G. The sphere is far smaller than the wavelength, and a value for a range is a mean over photon energy.", "The lowest plasmon is taken as the first energy at which ε₁ rises through zero with an ε₂ under 2, or under 5 if that zero is sharp. The strongest peak of energy loss can lie far higher. Over 8 eV ε₁ often grazes zero, so the plasmon can be many eV wide, and another zero could have counted. Its energy hasn't been tested against measurement."], "values": {"unscreened_plasma_energy_of_free_electrons_eV": 3.07, "least_unscreened_plasma_energy_over_polarisations_eV": 2.86, "polarisation_of_plasmon_and_onset": "along b", "lowest_plasmon_eV": 11.67, "interband_onset_eV": null, "reflectance_percent": {"450 nm": 37, "550 nm": 47, "633 nm": 48, "650 nm": 48}, "permittivity_at_633_nm": {"ε1": -1.6, "ε2": 10}, "interband_ε2": {"0.5 eV": 63, "0.75 eV": 57, "1 eV": 36, "1.25 eV": 24, "1.5 eV": 15, "2 eV": 10, "3 eV": 7.2, "5 eV": 7.8}, "plasmonic_quality_−ε1/ε2_at_633_nm": 0.16, "colour_CIELAB": {"L*": 74, "a*": -1, "b*": 10, "C*": 10}, "sunlight_absorbed_by_an_opaque_piece_percent": 45, "daylight_through_a_10_nm_film_percent": 42, "width_of_hyperbolic_range_eV": 0.0, "absorption_of_a_small_sphere_in_water_um2_per_um3": {"400 to 700 nm": 23, "700 to 1350 nm": 7.9}, "mean_interband_ε2_from_800_to_2500_nm": 38}, "structure": {"cell": {"a": 11.135, "b": 8.557, "c": 5.936}, "sites": [["Ba", "4c", 0, 0.1483, 0.25], ["Ir", "8e", 0.2992, 0, 0], ["In", "4c", 0, 0.5501, 0.25], ["In", "8g", 0.196, 0.7778, 0.25]], "relaxed_in": "r²SCAN", "starting_structure": "a calculated one from the Alexandria database"}, "ground_state": {"method": "r²SCAN", "program": "dft", "energy_above_hull_meV_per_atom": 5, "magnetic_order": "none"}, "notes_on_the_results": {"notes": ["The free electrons' plasma energy is 3.07 eV (2.9 along a, 3.3 along b and 3.0 along c). The plasmon is given for light polarised along b, where the crystal conducts best. That polarisation's ε₁ first rises through zero at 0.48 eV, but with an ε₂ of 97 that is too damped to count as a plasmon. The lowest zero that is sharp, or has little loss, is the plasmon at 11.67 eV.", "Up to 8 eV, the mean ε₂ of the transitions between bands has a local peak of 9.7 at 4.4 eV. For light polarised along b, the ε₂ of the transitions between bands is already over 1 at 0.3 eV, the lowest energy that is looked at, so no onset is given. A clear window, in which it stays under 1 just above the plasmon, is looked for only where the plasmon lies under 5 eV.", "At 633 nm, by axis, ε is −1.3 + 14i along a, −8.6 + 11i along b and 5.0 + 6.6i along c. Depending on the polarisation, it reflects 50% along a, 64% along b and 29% along c, a contrast of 35 points.", "The absorption of a small sphere of it in water has no strong, clear peak between 0.5 and 5 eV, but rises to 53 μm² per μm³ by 5 eV. The sphere's plasmon needs ε₁ near −3.5 and a small ε₂.", "From 1.65 eV to 3.20 eV, ε₁ is negative for one polarisation and positive for another, and that is the widest of several such stretches. But to count as hyperbolic it has to be larger in size than ε₂ in both, and no such range is 0.05 eV wide. Within that stretch it comes nearest at 1.99 eV, where ε is −1.4 + 14i along a, −8.2 + 11i along b and 5.3 + 6.9i along c."]}, "run_times": {"this_property": ["r²SCAN single point with independent-particle optics (12 atoms, 200 k-points, 100-point k-mesh for the optics, 193 bands, k·p interpolation between the k-points): 2.5 min on 4 vCPUs (AMD EPYC)."]}}